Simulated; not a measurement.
{"formula": "HoCu2Ge2", "space_group": "I4/mmm", "property": "Bader charges", "method": {"name": "r²SCAN, with Bader's analysis of the density", "program": "our DFT code", "known_error": "In our tests on ten compounds of lanthanides with 4f in the core, our DFT code's charge on the lanthanide was 0.03 to 0.08 e higher than VASP's, and no other element's differed by more."}, "notes": ["A Bader charge is not an oxidation state: in a salt it's usually smaller, and in an alloy it also counts how the atoms share the space.", "Our own script averages the atoms' charges, and gives any maximum of the density on a bond between two like atoms of a non-metal or metalloid to those atoms.", "Electrons between the atoms, as in an electride, count as an atom's unless the density has a maximum there.", "The remaining notes are on the crystal's structure and ground state.", "Ho is calculated as trivalent, with its 4f electrons held in the core, so their moment and levels are left out. Its PAW file is pslibrary's, regenerated with an added f projector that was set by agreement with VASP."], "structure": {"cell": {"a": 4.007, "c": 10.257}, "sites": [["Ho", "2a", 0, 0, 0], ["Cu", "4d", 0, 0.5, 0.25], ["Ge", "4e", 0, 0, 0.3813]], "relaxed_in": "r²SCAN", "starting_structure": "a calculated one from the Materials Project"}, "values": {"mean_charges_e": {"Ho": 1.63, "Cu": -0.15, "Ge": -0.67}, "mean_basin_volumes_Å3": {"Ho": 16.4, "Cu": 13.9, "Ge": 19.1}}, "ground_state": {"method": "r²SCAN", "program": "our DFT code", "energy_above_hull_meV_per_atom": 0, "magnetic_order_without_4f_moments": "none"}, "run_times": {"this_property": ["Our DFT code, r²SCAN single point with Bader charges (5 atoms, 1,125 k-points): 20 s on 4 vCPUs (AMD EPYC)."]}}